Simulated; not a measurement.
{"formula": "Cs2SiTeS2", "space_group": "C2/m", "property": "band gap", "method": {"name": "HSE06, without phonons or spin–orbit coupling, but for the values that name the coupling", "program": "dft", "known_error": "In our tests on 150 semiconductors to which it gave 1 to 4 eV, HSE06 missed the measured gap by 0.3 eV on average, and was up to about 1 eV too narrow in ionic ones."}, "notes": ["The change that spin–orbit coupling makes to the gap is from HSE06 made self-consistent with it.", "In our tests on 16 gaps under 4 eV, HSE06 with the coupling was 0.2 eV narrower than measured on average, and it can be 1 eV narrower in an ionic crystal.", "Coordinates of k are in the reciprocal axes of the conventional cell."], "structure": {"cell": {"a": 14.574, "b": 7.477, "c": 10.283, "beta": 126.56}, "sites": [["Cs", "4i", 0.0921, 0, 0.3397], ["Cs", "4i", 0.3228, 0, 0.2157], ["Si", "4i", 0.3936, 0, 0.8286], ["Te", "4i", 0.2033, 0, 0.7712], ["S", "4g", 0, 0.2844, 0], ["S", "4i", 0.39, 0, 0.6245]], "relaxed_in": "r²SCAN+rVV10", "starting_structure": "a calculated one from the Open Quantum Materials Database"}, "values": {"band_gap_eV": 3.26, "gap_type": "indirect", "valence_top_at": "Γ", "conduction_bottom_at": "zone-boundary point k = (1, 0, −0.5)", "least_direct_gap_eV": 3.32, "least_direct_gap_at": "zone-boundary point k = (1, 0, −0.5)", "band_gap_with_spin_orbit_eV": 3.19, "gap_type_with_spin_orbit": "direct, or nearly so", "least_direct_gap_with_spin_orbit_eV": 3.19}, "ground_state": {"method": "r²SCAN+rVV10", "program": "dft", "energy_above_hull_meV_per_atom": 15, "band_gap_eV": 2.69, "band_gap_with_spin_orbit_eV": 2.65, "magnetic_order": "none"}, "run_times": {"this_property": ["HSE06 single point with band energies (12 atoms, 3×3×3 k-mesh, bands at 5 k-points): 32 s on 16 vCPUs (Intel Xeon).", "HSE06 single point (12 atoms, 12 k-points): 16 s on 16 vCPUs (Intel Xeon).", "HSE06+SOC single point (12 atoms, 12 k-points): 66 s on 16 vCPUs (Intel Xeon).", "Together these used 30 vCPU-minutes."]}}